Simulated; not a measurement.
{"formula": "Ca3GaSi3", "space_group": "Imm2", "property": "orbital make-up of the electronic states", "method": {"name": "r²SCAN, with Löwdin's projections of the states", "program": "our DFT code", "known_error": "In our tests on 61 crystals, our DFT code and VASP agreed within 0.05 eV on a centre and 1 point on a share nine times in ten, but another choice of orbitals often changes a share by 10 to 60% of itself, and typically moves a centre by 0.1 eV, or by 0.3 for an early metal's d and 0.7 for a metal's p."}, "notes": ["Our DFT code projects the states on free atoms' orbitals, made orthogonal by Löwdin's method, and our own script averages over energy, so counts and shares are approximate.", "A shell's centre is the mean energy of the middle 80% of its filled states, over all its element's atoms, and its marks are the means around their 10% and 90% points. Its count includes its share of the bonds, so a formally empty shell has one too.", "Energies are from the Fermi level, and states are counted down to −17 eV. A shell may have gaps between its marks, so its centre is a mean and needn't be a level. Weight in a distant band can pull a mark far out, and the centre too.", "Densities of states are of both spins, and are converged to about 5%, except beside narrow peaks and in dips. Those at the Fermi level are averaged over about 0.1 eV, so beside a steep edge they take in its tail.", "The rest of the states lies in shells that aren't named, such as most elements' outer s, or in no orbital, as between the atoms. Most metals' empty p shells aren't projected on, so their neighbours' counts and shares take in part of that weight.", "The empty d shell of Ca is projected on for the shares, and not for the counts.", "The d shell of Ca is wide enough to take in part of the neighbours' states, so its weight at the Fermi level can be too high."], "structure": {"cell": {"a": 3.975, "b": 4.49, "c": 17.943}, "sites": [["Ca", "2a", 0, 0, 0], ["Ca", "2a", 0, 0, 0.3681], ["Ca", "2b", 0, 0.5, 0.6802], ["Ga", "2b", 0, 0.5, 0.2499], ["Si", "2a", 0, 0, 0.5405], ["Si", "2a", 0, 0, 0.8259], ["Si", "2b", 0, 0.5, 0.1161]], "relaxed_in": "r²SCAN", "starting_structure": "a calculated one from the Alexandria database"}, "values": {"filled_shells": {"Ga 4s": {"electrons_per_atom": 1.2, "centre_eV": -7.57, "lower_mark_eV": -10.2, "upper_mark_eV": -3.2}, "Ga 4p": {"electrons_per_atom": 2.7, "centre_eV": -3.54, "lower_mark_eV": -8.4, "upper_mark_eV": -0.9}, "Si 3p": {"electrons_per_atom": 3.5, "centre_eV": -3.04, "lower_mark_eV": -6.8, "upper_mark_eV": -1.2}}, "states_at_the_fermi_level_per_eV_per_atom": 0.37, "mean_states_per_eV_per_atom_in_ranges_from_the_fermi_level": {"−1.5 to 0 eV": 0.27, "−0.3 to 0 eV": 0.29, "0 to 0.3 eV": 0.44, "0 to 1.5 eV": 0.47}, "shares_at_the_fermi_level_percent": {"Ca 3d": 49, "Si 3p": 23, "Ga 4p": 12, "Ga 4s": 3, "the rest": 14}, "states_at_the_fermi_level_per_eV_per_atom_of_its_element": {"Ca 3d": 0.43, "Ga 4s": 0.074, "Ga 4p": 0.31, "Si 3p": 0.2}}, "ground_state": {"method": "r²SCAN", "program": "our DFT code", "energy_above_hull_meV_per_atom": 15, "magnetic_order": "none"}, "notes_on_the_results": {"notes": ["Within 1.5 eV of the Fermi level the density of states, per eV and atom and averaged over about 0.1 eV, is highest (0.66) at +0.70 eV. It stays above half of that from −0.08 to +1.13 eV. Within 1.5 eV of the Fermi level it is lowest (0.20) at −0.90 eV."]}, "run_times": {"this_property": ["Our DFT code, r²SCAN single point with density of states, 2 runs (7 atoms, 9×9×9 k-mesh, 17×17×17 k-mesh for the density of states): 44 to 45 s each on 16 vCPUs (AMD EPYC).", "Of these, the runs added for the analysis of the shells (methods run: r²SCAN) used 12 vCPU-minutes.", "Of these, the runs added for the analysis of the Fermi level (methods run: r²SCAN) used 12 vCPU-minutes.", "A calculation may also rest on runs that weren't added for it."]}}